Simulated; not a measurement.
{"formula": "K2InGa3I6", "space_group": "C2/m", "property": "orbital make-up of the electronic states", "method": {"name": "r²SCAN+rVV10, with Löwdin's projections of the states", "program": "our DFT code", "known_error": "In our tests on 61 crystals, our DFT code and VASP agreed within 0.05 eV on a centre and 1 point on a share nine times in ten, but another choice of orbitals often changes a share by 10 to 60% of itself, and typically moves a centre by 0.1 eV, or by 0.3 for an early metal's d and 0.7 for a metal's p."}, "notes": ["Our DFT code projects the states on free atoms' orbitals, made orthogonal by Löwdin's method, and our own script averages over energy, so counts and shares are approximate.", "A shell's centre is the mean energy of the middle 80% of its filled states, over all its element's atoms, and its marks are the means around their 10% and 90% points. Its count includes its share of the bonds, so a formally empty shell has one too.", "Energies are from the valence-band top, and states are counted down to −17 eV. A shell may have gaps between its marks, so its centre is a mean and needn't be a level. Weight in a distant band can pull a mark far out, and the centre too.", "The shares of the highest filled and the lowest empty state are means over any states that are degenerate with them. Those within 0.3 eV can differ, since a flatter band nearby can outweigh that state.", "The rest of the states lies in shells that aren't named, such as most elements' outer s, or in no orbital, as between the atoms. Most metals' empty p shells aren't projected on, so their neighbours' counts and shares take in part of that weight.", "These states are calculated without spin–orbit coupling, which would split I 5p and In 5p.", "The remaining notes are on the crystal's structure and ground state.", "The gap of a halide in r²SCAN+rVV10 is typically 25 to 35% too narrow, by our tests."], "values": {"filled_shells": {"K 3p": {"electrons_per_atom": 6.0, "centre_eV": -13.89, "lower_mark_eV": -14.0, "upper_mark_eV": -13.7}, "In 5s": {"electrons_per_atom": 1.9, "centre_eV": -3.06, "lower_mark_eV": -4.9, "upper_mark_eV": -0.4}, "In 5p": {"electrons_per_atom": 1.0, "centre_eV": null, "lower_mark_eV": null, "upper_mark_eV": -1.3}, "Ga 4s": {"electrons_per_atom": 2.0, "centre_eV": -3.84, "lower_mark_eV": -5.3, "upper_mark_eV": -0.8}, "Ga 4p": {"electrons_per_atom": 1.0, "centre_eV": null, "lower_mark_eV": null, "upper_mark_eV": -2.0}, "I 5p": {"electrons_per_atom": 5.3, "centre_eV": -2.35, "lower_mark_eV": -4.1, "upper_mark_eV": -1.1}}, "shares_within_0.3_eV_of_the_valence_band_top_percent": {"I 5p": 52, "In 5s": 25, "Ga 4s": 16, "Ga 4p": 4, "In 5p": 1, "the rest": 2}, "shares_within_0.3_eV_of_the_conduction_band_bottom_percent": {"Ga 4p": 45, "In 5p": 35, "I 5p": 4, "the rest": 15}, "shares_of_the_highest_filled_state_percent": {"I 5p": 54, "In 5s": 26, "Ga 4s": 16, "Ga 4p": 2, "the rest": 2}, "shares_of_the_lowest_empty_state_percent": {"In 5p": 44, "Ga 4p": 38, "I 5p": 3, "the rest": 15}}, "structure": {"cell": {"a": 20.865, "b": 4.754, "c": 9.584, "beta": 103.91}, "sites": [["K", "4i", 0.3344, 0, 0.6675], ["In", "2a", 0, 0, 0], ["Ga", "2c", 0, 0, 0.5], ["Ga", "4i", 0.3319, 0, 0.1661], ["I", "4i", 0.1633, 0, 0.5935], ["I", "4i", 0.1703, 0, 0.074], ["I", "4i", 0.4958, 0, 0.2589]], "relaxed_in": "r²SCAN+rVV10", "starting_structure": "a calculated one from the Alexandria database"}, "ground_state": {"method": "r²SCAN+rVV10", "program": "our DFT code", "energy_above_hull_meV_per_atom": 116, "magnetic_order": "none"}, "notes_on_the_results": {"notes": ["Part of In 5p lies far down, among the s bands, which pull its lower mark down to −12.5 eV, and can pull its centre too, which comes out at −3.81 eV, so neither is given as a value.", "Part of Ga 4p lies far down, among the s bands, which pull its lower mark down to −12.5 eV, and can pull its centre too, which comes out at −3.98 eV, so neither is given as a value.", "The highest energy at which K 3p holds most of the states is −13.79 eV, and the next band begins 0.90 eV above that."]}, "run_times": {"this_property": ["Our DFT code, r²SCAN+rVV10 single point with density of states (12 atoms, 108 k-points, 864-point k-mesh for the density of states): 84 s on 16 vCPUs (Intel Xeon)."]}}